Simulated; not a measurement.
{"formula": "BaPtAs", "space_group": "I4_1md", "property": "optical response and colour of a metal", "method": {"name": "r²SCAN+rVV10", "program": "dft", "known_error": "In our tests on 21 metals, its reflectance near 633 nm missed the measured one by 4 percentage points in the median, but by 19 to 28 in copper, TiN and AuAl₂, and in an earlier test by 38 in VN."}, "notes": ["The spectrum is that of independent particles, without local fields or spin–orbit coupling. The free electrons' damping isn't calculated, but taken as 0.1 eV. The transitions between bands are smeared by 0.1 eV, and their lifetimes, which would smooth peaks and dips, are left out.", "A reflectance is a flat surface's at normal incidence, and the colour is that of its mirror reflection in daylight. They and ε are means over polarisations. The film is free-standing and has that mean ε, and the sunlight is AM1.5G. The sphere is far smaller than the wavelength, and a value for a range is a mean over photon energy. The dip is the lowest clear local minimum from 390 to 750 nm, and its place is only rough.", "The lowest plasmon is taken as the first energy at which ε₁ rises through zero with an ε₂ under 2, or under 5 if that zero is sharp. The strongest peak of energy loss can lie far higher. Over 8 eV ε₁ often grazes zero, so the plasmon can be many eV wide, and another zero could have counted. Its energy hasn't been tested against measurement."], "structure": {"cell": {"a": 4.469, "c": 15.066}, "sites": [["Ba", "4a", 0, 0, 0], ["Pt", "4a", 0, 0, 0.4145], ["As", "4a", 0, 0, 0.5814]], "relaxed_in": "r²SCAN+rVV10", "starting_structure": "a calculated one from the Alexandria database"}, "values": {"unscreened_plasma_energy_of_free_electrons_eV": 3.09, "least_unscreened_plasma_energy_over_polarisations_eV": 2.48, "polarisation_of_plasmon_and_onset": "across c", "lowest_plasmon_eV": 12.54, "interband_onset_eV": null, "reflectance_percent": {"450 nm": 31, "550 nm": 43, "633 nm": 44, "650 nm": 45}, "permittivity_at_633_nm": {"ε1": -2.1, "ε2": 14}, "dip_in_reflectance": {"wavelength_nm": 410, "reflectance_percent": 29}, "interband_ε2": {"0.5 eV": 16, "0.75 eV": 25, "1 eV": 14, "1.25 eV": 13, "1.5 eV": 15, "2 eV": 12, "3 eV": 6.4, "5 eV": 6.6}, "plasmonic_quality_−ε1/ε2_at_633_nm": 0.15, "colour_CIELAB": {"L*": 71, "a*": -2, "b*": 12, "C*": 12}, "sunlight_absorbed_by_an_opaque_piece_percent": 56, "daylight_through_a_10_nm_film_percent": 46, "width_of_hyperbolic_range_eV": 0.06, "absorption_of_a_small_sphere_in_water_um2_per_um3": {"400 to 700 nm": 20, "700 to 1350 nm": 8.8}, "mean_interband_ε2_from_800_to_2500_nm": 17}, "ground_state": {"method": "r²SCAN+rVV10", "program": "dft", "energy_above_hull_meV_per_atom": 37, "magnetic_order": "none"}, "notes_on_the_results": {"notes": ["The free electrons' plasma energy is 3.09 eV (3.3 across c and 2.5 along c). The plasmon is given for light polarised across c, where the crystal conducts best. That polarisation's ε₁ first rises through zero at 1.02 eV, but with an ε₂ of 9.2 that is too damped to count as a plasmon. The lowest zero that is sharp, or has little loss, is the plasmon at 12.54 eV.", "Up to 8 eV, the mean ε₂ of the transitions between bands has local peaks of 26 at 0.7 eV, 15 at 1.8 eV, 9.0 at 3.6 eV and 6.7 at 5.0 eV. For light polarised across c, the ε₂ of the transitions between bands is already over 1 at 0.3 eV, the lowest energy that is looked at, so no onset is given. A clear window, in which it stays under 1 just above the plasmon, is looked for only where the plasmon lies under 5 eV.", "At 633 nm, by axis, ε is 3.1 + 7.8i across c and −13 + 27i along c. Depending on the polarisation, it reflects 32% across c and 68% along c, a contrast of 36 points.", "Between 0.5 and 5 eV, a small sphere of it in water absorbs with its most prominent peak at 4.24 eV, where its cross-section for each volume is 46 μm² per μm³ and ε is 0.87 + 6.0i for the polarisation that absorbs most. The sphere's plasmon needs ε₁ near −3.5 and a small ε₂.", "From 0.50 eV to 0.56 eV the crystal is hyperbolic: ε₁ is negative for one polarisation and positive for another, and in both larger in size than ε₂. The loss matters least at 0.52 eV, where ε is −30 + 20i across c and 30 + 27i along c. Its lower end is set by the positive ε₁, and just beyond it ε is 24 + 25i along c. Its upper end is set by the positive ε₁, and just beyond it ε is 35 + 36i along c.", "The remaining notes are on the crystal's structure and ground state.", "The crystal lies 37 meV per atom above another structure of this formula, one from the Materials Project in space group P2_13."]}, "run_times": {"this_property": ["r²SCAN+rVV10 single point with independent-particle optics (6 atoms, 400 k-points, 200-point k-mesh for the optics, 107 bands, k·p interpolation between the k-points): 2.7 min on 4 vCPUs (Intel Xeon)."]}}